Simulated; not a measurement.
{"formula": "Ba2InUO6", "space_group": "I4/m", "property": "electric field gradients and quadrupole couplings", "method": {"name": "r²SCAN+U (U = 1 eV on uranium)", "program": "dft", "known_error": "In our tests on 74 crystals, none a known magnet or with a U, 83 quadrupole couplings lay typically 10% from the measured ones, but small ones can be far off, and in four salts with nearly degenerate d orbitals Fe's Mössbauer splittings were mostly 1.6 to 3 times too large."}, "notes": ["The gradients are for atoms at rest. Vzz is the tensor's principal value of largest size. A coupling is the size of eQVzz/h, for the isotope's tabulated quadrupole moment Q (Stone, IAEA, INDC(NDS)-0833, 2021). A site's number counts its element's sites in the structure's order.", "Spin–orbit coupling is left out, which can move the gradients at and beside In and U. In our tests it moved some heavy elements' by next to nothing, and Bi's in Bi₂Se₃ by over half.", "The gradients are those of the magnetic state, whose order, uneven filling of the orbitals or slight distortion can give a site a gradient or an asymmetry that the structure's symmetry forbids. Where it makes a site's atoms differ, the largest is given. An NQR line leaves out the hyperfine field of that order, which would split it.", "The remaining notes are on the crystal's structure and ground state.", "The ground state's moments on uranium are the spins alone, without the orbital moments that spin–orbit coupling brings. The real moments on uranium, and their order, may be quite different, or they may vanish.", "In our tests on UO₂, CeO₂ and CeF₃, the gap in r²SCAN+U was about 1 to 3 eV too narrow (against the measured gaps in Chen and Kaltsoyannis, J. Phys. Chem. C 126, 11426, 2022; Lukens et al., Chemical Science, 2023; and Itoh et al., Journal of Luminescence, 2009).", "With spin–orbit coupling a gap in r²SCAN+U is usually too narrow, so it needn't be nearer the real one than the gap without.", "r²SCAN+U can choose the wrong magnetic order, or give one to a crystal that really has none."], "caution": "The crystal's structure or ground state is in some doubt; see the notes after the results.", "values": {"sites": {"Ba": {"Vzz_1e21_V_per_m2": -5.85, "asymmetry": 0.0, "isotope": "137Ba", "quadrupole_coupling_size_MHz": 33.4, "highest_NQR_line_MHz": 16.7}, "In": {"Vzz_1e21_V_per_m2": 0.11, "asymmetry": 0.0, "Vzz_axis": "along c (towards a neighbouring O)", "isotope": "115In", "quadrupole_coupling_size_MHz": 2.05, "highest_NQR_line_MHz": 0.342}, "U": {"Vzz_1e21_V_per_m2": null}, "O1": {"Vzz_1e21_V_per_m2": 2.7, "asymmetry": 0.0, "isotope": "17O", "quadrupole_coupling_size_MHz": 1.67, "highest_NQR_line_MHz": 0.501}, "O2": {"Vzz_1e21_V_per_m2": 3.02, "asymmetry": 0.09, "isotope": "17O", "quadrupole_coupling_size_MHz": 1.87, "highest_NQR_line_MHz": 0.559}}}, "structure": {"cell": {"a": 6.041, "c": 8.636}, "sites": [["Ba", "4d", 0, 0.5, 0.25], ["In", "2a", 0, 0, 0], ["U", "2b", 0, 0, 0.5], ["O", "4e", 0, 0, 0.2516], ["O", "8h", 0.2144, 0.2888, 0]], "relaxed_in": "r²SCAN+U (U = 1 eV on uranium)", "starting_structure": "a calculated one from the Alexandria database"}, "ground_state": {"method": "r²SCAN+U", "program": "dft", "energy_above_hull_meV_per_atom": 0, "magnetic_order": "antiferromagnetic"}, "notes_on_the_results": {"notes": ["In 10²¹ V/m², Vzz comes out as +0.64 (asymmetry 0.00) at U. That isn't given as a value, since the f shell may be partly filled, and this calculation can't be relied on for which of its orbitals are filled.", "By Löwdin's projections, In's p orbital along the axis of Vzz holds 0.42 electrons, and the two across it 0.42 each on average. These counts move charge from anions to cations, so they compare only between sites with like neighbours, and to about 0.03 electron. In our tests an imbalance of under 0.2 electron followed the gradient poorly.", "The remaining notes are on the crystal's structure and ground state.", "The electrons with a U may settle in several states, and this is the lowest that a search found in this cell."]}, "run_times": {"this_property": ["r²SCAN+U single point with electric field gradients (20 atoms, 108 k-points, spin-polarised): 26 s on 16 vCPUs (Intel Xeon).", "r²SCAN+U single point (20 atoms, 108 k-points, spin-polarised): 46 s on 16 vCPUs (Intel Xeon).", "Together these used 19 vCPU-minutes."]}}